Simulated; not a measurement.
{"formula": "Sc4Pd3Pt2", "space_group": "C2/m", "property": "plasma frequency and Fermi velocity", "method": {"name": "r²SCAN", "program": "The DFT code and BoltzTraP2 26.3.1", "known_error": "In our tests on 28 metals, its plasma frequencies missed the measured ones by 13% in the median and were mostly too high, most of all in the magnets Fe and FeSn, at 1.7 and 2.6 times the measured."}, "notes": ["BoltzTraP2 interpolated the bands from 1063 irreducible k-points. The sums over the Fermi surface are at 300 K, without spin–orbit coupling. The plasma frequency is Drude's, unscreened. All electrons are taken to have one mean free path λ, which isn't calculated. Correlations that make electrons heavier are left out."], "values": {"plasma_frequency_eV": 3.78, "rms_fermi_velocity_1e5_m_per_s": 4.31, "resistivity_times_mean_free_path_1e-16_ohm_m2": 16.1, "lowest_plasma_frequency_eV": 3.41, "highest_plasma_frequency_eV": 4.37, "resistivity_times_mean_free_path_along_best_axis_1e-16_ohm_m2": 12.5, "resistivity_times_mean_free_path_along_worst_axis_1e-16_ohm_m2": 19.3}, "structure": {"cell": {"a": 8.407, "b": 4.315, "c": 8.67, "beta": 97.32}, "sites": [["Sc", "4i", 0.0324, 0, 0.3357], ["Sc", "4i", 0.3429, 0, 0.114], ["Pd", "2a", 0, 0, 0], ["Pd", "4i", 0.3416, 0, 0.4405], ["Pt", "4i", 0.3158, 0, 0.788]], "relaxed_in": "r²SCAN", "starting_structure": "a calculated one from the Alexandria database"}, "ground_state": {"method": "r²SCAN", "program": "dft", "energy_above_hull_meV_per_atom": 72, "magnetic_order": "none"}, "notes_on_the_results": {"notes": ["The plasma frequency is 4.37 eV at 6° from [10−1], 3.48 at 4° from [101] and 3.41 along b, with a root mean square of 3.78. On their own k-mesh, these sums have 0.51 states per eV and atom at the Fermi level.", "The resistivity times λ is 12.5 × 10⁻¹⁶ Ω m² at 10° from [10−1], 18.4 along b and 19.3 at 8° from [101], with a harmonic mean of 16.1."]}, "run_times": {"this_property": ["r²SCAN single point with band energies, 5 runs (9 atoms, 300 k-points): from 11 s to 20 s (both of those: bands at 320 k-points) on 16 vCPUs, summing to 74 s.", "BoltzTraP2, band interpolation and Boltzmann transport, 3 runs (9 atoms): from 4 s (4 bands, 138 irreducible k-points) to 6 s (4 bands, 1,063 irreducible k-points) on 4 vCPUs (AMD EPYC), summing to 14 s.", "Together these used 21 vCPU-minutes."]}}